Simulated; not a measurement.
{"formula": "CsRb3K2As2", "space_group": "P3m1", "property": "refractive index and optical absorption", "method": {"name": "r²SCAN+rVV10 by independent particles, moved to HSE06's gap, without excitons, local fields, phonons or spin–orbit coupling", "program": "dft", "known_error": "In our tests on 54 crystals with direct gaps over 1.2 eV, it missed the refractive index measured below the gap by 3% on average, while Abbe numbers were about a quarter too high, and absorption near the edge was often only half the measured."}, "caution": "The crystal's structure or ground state is in some doubt; see the notes after the results.", "values": {"refractive_index_at_long_wavelengths": 2.59, "electronic_permittivity": 6.69, "refractive_index_at_589_nm": 2.79, "refractive_index_at_589_nm_by_polarisation": {"across c": 2.46, "along c": 3.53}, "birefringence_at_long_wavelengths": 0.134, "birefringence_at_589_nm": 1.065, "abbe_number": null, "onset_of_direct_absorption_at_1_per_μm_eV": 0.88, "onset_above_band_gap_eV": 0.32, "onset_of_direct_absorption_at_10_per_μm_eV": 1.79, "direct_absorption_at_589_nm_per_μm": 34, "efficiency_of_an_ideal_solar_cell_0.5_μm_thick_by_direct_absorption_percent": 14.0}, "structure": {"cell": {"a": 5.848, "c": 10.928}, "sites": [["Cs", "1a", 0, 0, 0], ["Rb", "1a", 0, 0, 0.3337], ["Rb", "1b", "1/3", "2/3", 0.4968], ["Rb", "1b", "1/3", "2/3", 0.8297], ["K", "1c", "2/3", "1/3", 0.1698], ["K", "1c", "2/3", "1/3", 0.6574], ["As", "1a", 0, 0, 0.6605], ["As", "1b", "1/3", "2/3", 0.1692]], "relaxed_in": "r²SCAN+rVV10", "starting_structure": "a calculated one from the Open Quantum Materials Database"}, "ground_state": {"method": "r²SCAN+rVV10", "program": "dft", "energy_above_hull_meV_per_atom": 3, "magnetic_order": "none"}, "notes_on_the_results": {"notes": ["Every transition is moved up by 0.25 eV, which makes the least direct gap 0.72 eV, as in HSE06. The band gap in HSE06 is 0.56 eV, and without phonons nothing is absorbed between the two.", "The transition across r²SCAN+rVV10's least direct gap, at Γ, is weak: its Kane energy 2|p|²/m is 0.01 eV, as a mean over polarisations (0.02 across c and 0.00 along c). That is summed over the 2 transitions within about 0.03 eV of the lowest. The first transition at that point whose mean Kane energy is 1 eV or more lies 0.08 eV higher.", "Some polarisation reaches 1 per μm at 0.81 eV, and at 1.01 eV all of them do, a spread of 0.19 eV. By axis, it is first reached at 1.01 eV across c and 0.81 eV along c.", "Up to 8 eV, the mean ε₂, smoothed by 0.1 eV, has peaks of 8.4 at 2.1 eV, 6.6 at 4.0 eV and 2.2 at 7.1 eV.", "Light of 589 nm lies above the direct gap, so the index there is the real part of a complex one, which we haven't tested and which can change fast with the wavelength. The mean index doesn't rise from 656 nm to 486, where it is 3.26 and 2.10, so it has no Abbe number.", "Sunlight (AM1.5G) offers 64.2 mA/cm² above the band gap of 0.56 eV, of which a film 500 nm thick on a mirror, with no reflection at its front, absorbs 52.0 by direct transitions. With only the radiative loss of a perfect absorber with that gap, a film's efficiency would be 14.0%.", "The onsets share the error of HSE06's gap. In our tests on 27 semiconductors to which it gave under 1 eV, HSE06 missed the measured gap by 0.2 eV on average.", "The remaining notes are on the crystal's structure and ground state.", "In r²SCAN+rVV10, a gap as narrow as this crystal's is often half the real one, or less."]}, "run_times": {"this_property": ["HSE06 single point with band energies (8 atoms, 75 k-points, bands at 5 k-points): 67 s on 16 vCPUs (Intel Xeon).", "r²SCAN+rVV10 single point with independent-particle optics (8 atoms, 144 k-points, 97 bands, k·p interpolation between the k-points): 1.9 min on 4 vCPUs (Intel Xeon).", "r²SCAN+rVV10 single point with independent-particle optics (8 atoms, 144 k-points, 1 k-point for the optics, 12 empty bands): 69 s on 4 vCPUs (Intel Xeon).", "Together these used 30 vCPU-minutes."]}}